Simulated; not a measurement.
{"material": "amorphous Nb₀.₇Ga₀.₃O₂.₂ on Si", "family": "amorphous insulators on silicon, germanium and other cubic channels", "design": {"channel": "Si", "host": "Nb", "guest": "Ga", "share": 0.3, "nitrogen": 0}, "what": "one periodic stack of amorphous Nb₀.₇Ga₀.₃O₂.₂ and Si(001), with two interfaces", "formula": "Ga11Nb25O95Si88", "method": "A stack is periodic, with two abrupt interfaces on Si(001), and has no native oxide, interlayer, hydrogen or fixed charge. The insulator has just enough extra anions to take the electrons of the faces' cut bonds. The insulator was melted and quenched between the faces by the learned potential PET-MAD, with every mass set to 25 u, under restraints that keep the channel whole, its back bonds free of anions, the anions apart and the film unpolarised. Then r²SCAN relaxed it for up to about eight steps at one k-point, with the channel's inner planes held, and lined up the two sides by the potentials at their atoms. The insulator's edges are medians over 6 cells of the glass alone, which PET-MAD quenched and r²SCAN relaxed. They are from PBE0 with 1/ε∞ of exact exchange, in one snapshot of PET-MAD's zero-point and 300 K vibrations. The channel's edges are HSE06's at r²SCAN's lattice, with the valence edge raised as spin–orbit coupling raises r²SCAN's. The code is our DFT code, but for the channel's lattice and spin–orbit shift and the glass's ε∞, which are VASP's.", "check_against_measurements": {"summary": "This method failed its check, against internal photoemission from one group on 12 channels and photoemission from seven groups on silicon. Between channels, a change in the insulator's conduction edge over the channel's valence edge was 0.68 eV off (root mean square), where 0.5 was allowed and predicting no change gives 0.70. A change of insulator was 0.69 eV off for electrons, against 0.64, and 0.87 for holes, against 0.92. Without silica, both were about twice as far off as predicting no change. Against internal photoemission, the conduction edges of insulators other than silica lay 0.5 eV too low on silicon, on average, and 0.5 eV too high on germanium. Barriers for holes were 0.7 eV too high on average, and Al₂O₃'s and HfO₂'s on silicon 0.9 to 2.3 eV too high. Nine of the alloy channels weren't compared, SiGe among them. The channel's gap, which the barrier for electrons subtracts, is unchecked, as are the density, the permittivity and the bonds.", "properties": {}}, "caveats": ["The potential feels no long-range field, and it sets where the ions near the interface end up, and so the interface's dipole. Melting eight pairs again in r²SCAN moved their mean barriers by up to 0.7 eV, and the standard errors leave that out.", "A stack has a gap if r²SCAN gives it over 0.3 eV at its one k-point. The others are averaged in, and the mean is unsound if they are the majority.", "By our own rule, a cell is partly crystallised if its cations' strongest Bragg peak is over half a perfect crystal's. Glassy ones have 0.15 to 0.4 of it, and some lie between.", "The hybrid's gaps of these glasses can miss those of real films by about 2 eV either way. Silica's is 9.9 eV against a measured 8.9 (Afanas'ev and Stesmans, 2000)."], "this_stack": {"electron_barrier_ev": 0.231, "hole_barrier_ev": 4.319, "r2scan_gap_at_one_k_point_ev": 0.253}, "mean_of_all_stacks": {"electron_barrier_ev": 0.532, "hole_barrier_ev": 4.018, "percent_with_a_gap": 50.0}, "partly_crystallised": false, "strongest_bragg_peak_of_the_cations": 0.195, "mean_atom_of_the_channel_faces": {"bonds_to_insulator_anions": 2.0, "bonds_to_insulator_cations": 0.0, "bonds_along_the_face": 0.0, "share_with_under_four_bonds": 0.0}, "largest_force_left_ev_angstrom": 0.091, "quench_ps": 14.1, "structure_from_learned_potential": {"lattice_angstrom": [[10.88, 0.0, 0.0], [0.0, 10.88, 0.0], [0.0, 0.0, 34.619]], "sites_fractional": [["Si", 0.9732, 0.96, 0.3908], ["Si", 0.2721, 0.272, 0.3888], ["Si", 0.9797, 0.4772, 0.3907], ["Si", 0.2793, 0.7756, 0.3928], ["Si", 0.4782, 0.9905, 0.3954], ["Si", 0.7723, 0.2667, 0.3942], ["Si", 0.4731, 0.4811, 0.3899], ["Si", 0.7703, 0.7505, 0.3973], ["Si", 0.1237, 0.374, 0.3521], ["Si", 0.3757, 0.1229, 0.3522], ["Si", 0.1263, 0.8679, 0.3533], ["Si", 0.3735, 0.6272, 0.3522], ["Si", 0.6244, 0.3707, 0.3549], ["Si", 0.8736, 0.1188, 0.3553], ["Si", 0.6251, 0.8707, 0.3593], ["Si", 0.8743, 0.6226, 0.353], ["Si", 0.9982, 0.2445, 0.3147], ["Si", 0.2466, 0.9994, 0.3142], ["Si", 0.0002, 0.7459, 0.3139], ["Si", 0.2474, 0.5022, 0.3137], ["Si", 0.502, 0.2488, 0.3141], ["Si", 0.7452, 0.9963, 0.3163], ["Si", 0.5036, 0.7522, 0.3154], ["Si", 0.7466, 0.4979, 0.3147], ["Si", 0.125, 0.125, 0.275], ["Si", 0.375, 0.375, 0.275], ["Si", 0.125, 0.625, 0.275], ["Si", 0.375, 0.875, 0.275], ["Si", 0.625, 0.125, 0.275], ["Si", 0.875, 0.375, 0.275], ["Si", 0.625, 0.625, 0.275], ["Si", 0.875, 0.875, 0.275], ["Si", 0.0, 0.0, 0.2357], ["Si", 0.25, 0.25, 0.2357], ["Si", 0.0, 0.5, 0.2357], ["Si", 0.25, 0.75, 0.2357], ["Si", 0.5, 0.0, 0.2357], ["Si", 0.75, 0.25, 0.2357], ["Si", 0.5, 0.5, 0.2357], ["Si", 0.75, 0.75, 0.2357], ["Si", 0.125, 0.375, 0.1964], ["Si", 0.375, 0.125, 0.1964], ["Si", 0.125, 0.875, 0.1964], ["Si", 0.375, 0.625, 0.1964], ["Si", 0.625, 0.375, 0.1964], ["Si", 0.875, 0.125, 0.1964], ["Si", 0.625, 0.875, 0.1964], ["Si", 0.875, 0.625, 0.1964], ["Si", 0.0, 0.25, 0.1571], ["Si", 0.25, 0.0, 0.1571], ["Si", 0.0, 0.75, 0.1571], ["Si", 0.25, 0.5, 0.1571], ["Si", 0.5, 0.25, 0.1571], ["Si", 0.75, 0.0, 0.1571], ["Si", 0.5, 0.75, 0.1571], ["Si", 0.75, 0.5, 0.1571], ["Si", 0.125, 0.125, 0.1178], ["Si", 0.375, 0.375, 0.1178], ["Si", 0.125, 0.625, 0.1178], ["Si", 0.375, 0.875, 0.1178], ["Si", 0.625, 0.125, 0.1178], ["Si", 0.875, 0.375, 0.1178], ["Si", 0.625, 0.625, 0.1178], ["Si", 0.875, 0.875, 0.1178], ["Si", 0.9983, 0.0045, 0.0775], ["Si", 0.2483, 0.2505, 0.0772], ["Si", 0.0013, 0.5038, 0.0774], ["Si", 0.2464, 0.7493, 0.0775], ["Si", 0.4999, 0.0035, 0.0785], ["Si", 0.7466, 0.2516, 0.0784], ["Si", 0.4976, 0.5053, 0.0782], ["Si", 0.7496, 0.7482, 0.0778], ["Si", 0.1264, 0.3804, 0.0373], ["Si", 0.3816, 0.1318, 0.0377], ["Si", 0.1233, 0.8777, 0.0381], ["Si", 0.3694, 0.6242, 0.0372], ["Si", 0.624, 0.3809, 0.0397], ["Si", 0.8693, 0.1291, 0.0378], ["Si", 0.6231, 0.8759, 0.04], ["Si", 0.8782, 0.629, 0.0368], ["Si", 0.9773, 0.2767, 0.0003], ["Si", 0.278, 0.9792, 0.0024], ["Si", 0.9726, 0.7846, 0.9973], ["Si", 0.2668, 0.4827, 0.9946], ["Si", 0.4838, 0.2831, 0.9979], ["Si", 0.7562, 0.987, 0.9993], ["Si", 0.4777, 0.7722, 0.0011], ["Si", 0.7717, 0.479, 0.0002], ["O", 0.7088, 0.2976, 0.7004], ["Nb", 0.9124, 0.1917, 0.5858], ["Nb", 0.875, 0.9297, 0.7286], ["O", 0.1898, 0.5707, 0.5139], ["Nb", 0.6515, 0.5373, 0.4663], ["Nb", 0.1295, 0.1214, 0.926], ["O", 0.2108, 0.3145, 0.5371], ["O", 0.858, 0.4562, 0.6456], ["O", 0.0562, 0.2499, 0.6063], ["Ga", 0.7066, 0.8298, 0.8507], ["O", 0.7329, 0.2183, 0.4364], ["O", 0.275, 0.108, 0.5853], ["O", 0.0149, 0.7512, 0.9534], ["O", 0.7258, 0.5181, 0.7429], ["O", 0.413, 0.0771, 0.8309], ["O", 0.3468, 0.3059, 0.6647], ["O", 0.9389, 0.6426, 0.8712], ["O", 0.4183, 0.5641, 0.7864], ["O", 0.1454, 0.7259, 0.8929], ["Nb", 0.6519, 0.6574, 0.9256], ["Ga", 0.4029, 0.2159, 0.8658], ["O", 0.9583, 0.0594, 0.7489], ["Nb", 0.9594, 0.2154, 0.78], ["Nb", 0.1021, 0.1322, 0.4607], ["O", 0.6922, 0.0294, 0.9604], ["O", 0.3703, 0.3766, 0.4022], ["O", 0.3897, 0.5613, 0.6747], ["O", 0.6199, 0.4197, 0.8079], ["O", 0.5177, 0.0723, 0.4326], ["O", 0.5216, 0.5568, 0.4262], ["O", 0.6107, 0.5505, 0.8872], ["O", 0.0178, 0.989, 0.9136], ["O", 0.8768, 0.3739, 0.4006], ["O", 0.1967, 0.6674, 0.8187], ["Nb", 0.6447, 0.3519, 0.7599], ["O", 0.9866, 0.0366, 0.5902], ["Nb", 0.4485, 0.7925, 0.7692], ["O", 0.8823, 0.9103, 0.6727], ["O", 0.1499, 0.916, 0.6338], ["O", 0.7757, 0.2154, 0.62], ["Nb", 0.5584, 0.1953, 0.4738], ["O", 0.5556, 0.2479, 0.9596], ["O", 0.8172, 0.2956, 0.7693], ["O", 0.1723, 0.0792, 0.5057], ["Ga", 0.6381, 0.4066, 0.8608], ["O", 0.3545, 0.7141, 0.7316], ["O", 0.9071, 0.5582, 0.7963], ["Ga", 0.6031, 0.032, 0.7771], ["O", 0.101, 0.4517, 0.876], ["O", 0.5941, 0.6048, 0.507], ["O", 0.7864, 0.438, 0.4818], ["O", 0.2258, 0.7171, 0.4331], ["O", 0.5002, 0.0532, 0.9021], ["O", 0.1173, 0.1337, 0.8037], ["O", 0.5081, 0.4166, 0.7286], ["Nb", 0.8939, 0.076, 0.8724], ["Nb", 0.4093, 0.4366, 0.6409], ["O", 0.2458, 0.4347, 0.7334], ["Nb", 0.7662, 0.6472, 0.7742], ["O", 0.047, 0.2745, 0.7341], ["O", 0.4273, 0.163, 0.5081], ["O", 0.7091, 0.5376, 0.9619], ["O", 0.2248, 0.0358, 0.9618], ["Ga", 0.6255, 0.1428, 0.9264], ["Nb", 0.198, 0.4674, 0.5577], ["O", 0.1167, 0.4029, 0.6683], ["O", 0.5792, 0.8099, 0.8871], ["O", 0.0368, 0.875, 0.8478], ["Ga", 0.354, 0.607, 0.8326], ["O", 0.0457, 0.0029, 0.4306], ["O", 0.8623, 0.7717, 0.7518], ["O", 0.0638, 0.4964, 0.5879], ["O", 0.551, 0.2768, 0.8791], ["Nb", 0.381, 0.5307, 0.7343], ["O", 0.8723, 0.86, 0.4057], ["Nb", 0.1933, 0.8252, 0.8385], ["O", 0.5801, 0.412, 0.632], ["Ga", 0.2039, 0.565, 0.9038], ["Ga", 0.0189, 0.5025, 0.64], ["O", 0.1597, 0.1451, 0.6679], ["Nb", 0.1434, 0.0853, 0.6181], ["Nb", 0.1145, 0.6375, 0.4668], ["O", 0.0655, 0.8485, 0.7151], ["O", 0.7695, 0.1536, 0.8967], ["O", 0.2588, 0.206, 0.8986], ["O", 0.5308, 0.7176, 0.9607], ["O", 0.0099, 0.7443, 0.4806], ["O", 0.8737, 0.3763, 0.9856], ["O", 0.0235, 0.3438, 0.8157], ["O", 0.737, 0.6709, 0.435], ["O", 0.6901, 0.172, 0.506], ["O", 0.3486, 0.54, 0.8786], ["Nb", 0.9441, 0.4906, 0.8442], ["O", 0.7214, 0.9811, 0.7425], ["O", 0.6034, 0.7387, 0.7587], ["Nb", 0.7297, 0.3487, 0.6524], ["O", 0.2169, 0.2141, 0.4295], ["O", 0.9722, 0.2303, 0.4677], ["O", 0.0451, 0.2203, 0.961], ["O", 0.3764, 0.8758, 0.9883], ["O", 0.5859, 0.1953, 0.771], ["O", 0.3747, 0.8843, 0.4062], ["Nb", 0.4676, 0.934, 0.8662], ["Nb", 0.1825, 0.2886, 0.7028], ["O", 0.5538, 0.3598, 0.4671], ["O", 0.2091, 0.5345, 0.9553], ["O", 0.0389, 0.5267, 0.4316], ["O", 0.8354, 0.9047, 0.8748], ["O", 0.7205, 0.6892, 0.8248], ["O", 0.4174, 0.7763, 0.825], ["O", 0.3014, 0.9079, 0.8769], ["O", 0.8669, 0.8886, 0.9905], ["O", 0.294, 0.2737, 0.8266], ["O", 0.3324, 0.479, 0.5919], ["O", 0.8929, 0.2574, 0.5389], ["O", 0.8109, 0.4088, 0.8623], ["Ga", 0.2878, 0.1615, 0.5351], ["O", 0.6149, 0.9509, 0.8251], ["Nb", 0.0369, 0.8277, 0.6654], ["Nb", 0.2761, 0.107, 0.7909], ["Nb", 0.9742, 0.7863, 0.9002], ["O", 0.0293, 0.6645, 0.6519], ["O", 0.8725, 0.1136, 0.8212], ["O", 0.0334, 0.1911, 0.8792], ["O", 0.2807, 0.1768, 0.7426], ["Ga", 0.8177, 0.2759, 0.4878], ["O", 0.7997, 0.7353, 0.9204], ["Ga", 0.1472, 0.2991, 0.8532], ["O", 0.2405, 0.9283, 0.7957], ["O", 0.4572, 0.961, 0.7598], ["O", 0.372, 0.3778, 0.986]]}, "structure_after_r2scan": {"lattice_angstrom": [[10.88, 0.0, 0.0], [0.0, 10.88, 0.0], [0.0, 0.0, 34.619]], "sites_fractional": [["Si", 0.9712, 0.9608, 0.3911], ["Si", 0.2724, 0.2742, 0.3883], ["Si", 0.979, 0.4777, 0.3907], ["Si", 0.2797, 0.7781, 0.3929], ["Si", 0.4776, 0.9926, 0.3954], ["Si", 0.7715, 0.2688, 0.3938], ["Si", 0.4726, 0.4825, 0.3902], ["Si", 0.7692, 0.752, 0.3968], ["Si", 0.1229, 0.3752, 0.3523], ["Si", 0.3755, 0.1242, 0.3524], ["Si", 0.1254, 0.8697, 0.3539], ["Si", 0.3739, 0.6292, 0.3526], ["Si", 0.6236, 0.3728, 0.3551], ["Si", 0.873, 0.12, 0.3556], ["Si", 0.624, 0.8722, 0.3597], ["Si", 0.8743, 0.624, 0.3534], ["Si", 0.9983, 0.2449, 0.3146], ["Si", 0.2469, 0.9998, 0.3142], ["Si", 0.0007, 0.7465, 0.3139], ["Si", 0.248, 0.503, 0.3138], ["Si", 0.5021, 0.2496, 0.314], ["Si", 0.7452, 0.9961, 0.3162], ["Si", 0.5039, 0.7531, 0.3152], ["Si", 0.7474, 0.4985, 0.3147], ["Si", 0.125, 0.125, 0.275], ["Si", 0.375, 0.375, 0.275], ["Si", 0.125, 0.625, 0.275], ["Si", 0.375, 0.875, 0.275], ["Si", 0.625, 0.125, 0.275], ["Si", 0.875, 0.375, 0.275], ["Si", 0.625, 0.625, 0.275], ["Si", 0.875, 0.875, 0.275], ["Si", 0.0, 0.0, 0.2357], ["Si", 0.25, 0.25, 0.2357], ["Si", 0.0, 0.5, 0.2357], ["Si", 0.25, 0.75, 0.2357], ["Si", 0.5, 0.0, 0.2357], ["Si", 0.75, 0.25, 0.2357], ["Si", 0.5, 0.5, 0.2357], ["Si", 0.75, 0.75, 0.2357], ["Si", 0.125, 0.375, 0.1964], ["Si", 0.375, 0.125, 0.1964], ["Si", 0.125, 0.875, 0.1964], ["Si", 0.375, 0.625, 0.1964], ["Si", 0.625, 0.375, 0.1964], ["Si", 0.875, 0.125, 0.1964], ["Si", 0.625, 0.875, 0.1964], ["Si", 0.875, 0.625, 0.1964], ["Si", 0.0, 0.25, 0.1571], ["Si", 0.25, 0.0, 0.1571], ["Si", 0.0, 0.75, 0.1571], ["Si", 0.25, 0.5, 0.1571], ["Si", 0.5, 0.25, 0.1571], ["Si", 0.75, 0.0, 0.1571], ["Si", 0.5, 0.75, 0.1571], ["Si", 0.75, 0.5, 0.1571], ["Si", 0.125, 0.125, 0.1178], ["Si", 0.375, 0.375, 0.1178], ["Si", 0.125, 0.625, 0.1178], ["Si", 0.375, 0.875, 0.1178], ["Si", 0.625, 0.125, 0.1178], ["Si", 0.875, 0.375, 0.1178], ["Si", 0.625, 0.625, 0.1178], ["Si", 0.875, 0.875, 0.1178], ["Si", 0.0002, 0.0026, 0.078], ["Si", 0.2508, 0.248, 0.0777], ["Si", 0.0027, 0.5015, 0.0781], ["Si", 0.2483, 0.748, 0.0779], ["Si", 0.5004, 0.0025, 0.0788], ["Si", 0.748, 0.2505, 0.0786], ["Si", 0.4991, 0.5038, 0.0784], ["Si", 0.7513, 0.746, 0.0786], ["Si", 0.1282, 0.377, 0.0386], ["Si", 0.3838, 0.131, 0.0374], ["Si", 0.1257, 0.8764, 0.0384], ["Si", 0.3708, 0.6223, 0.0376], ["Si", 0.6254, 0.3794, 0.0399], ["Si", 0.8717, 0.1267, 0.0387], ["Si", 0.6238, 0.8725, 0.0415], ["Si", 0.8798, 0.6259, 0.0375], ["Si", 0.98, 0.2735, 0.0021], ["Si", 0.2814, 0.9765, 0.0031], ["Si", 0.9743, 0.7815, 0.9995], ["Si", 0.2671, 0.4793, 0.9968], ["Si", 0.4857, 0.283, 0.9981], ["Si", 0.7591, 0.9819, 0.0025], ["Si", 0.4805, 0.7699, 0.0026], ["Si", 0.7756, 0.4755, 0.0015], ["O", 0.7056, 0.291, 0.7004], ["Nb", 0.9013, 0.1876, 0.5841], ["Nb", 0.8636, 0.9211, 0.7313], ["O", 0.1907, 0.568, 0.5148], ["Nb", 0.6498, 0.5412, 0.4664], ["Nb", 0.1324, 0.1192, 0.9273], ["O", 0.229, 0.3172, 0.5438], ["O", 0.859, 0.4433, 0.6459], ["O", 0.0389, 0.2426, 0.6104], ["Ga", 0.7087, 0.8256, 0.8521], ["O", 0.7311, 0.2212, 0.4363], ["O", 0.2619, 0.0966, 0.5847], ["O", 0.0159, 0.7489, 0.9549], ["O", 0.7383, 0.5168, 0.7384], ["O", 0.4197, 0.0763, 0.8325], ["O", 0.3515, 0.318, 0.6658], ["O", 0.9453, 0.6396, 0.8721], ["O", 0.4067, 0.524, 0.7935], ["O", 0.1478, 0.7251, 0.8955], ["Nb", 0.6561, 0.6525, 0.9275], ["Ga", 0.4067, 0.2194, 0.8654], ["O", 0.9517, 0.0486, 0.7504], ["Nb", 0.9661, 0.2085, 0.7807], ["Nb", 0.1007, 0.1358, 0.4598], ["O", 0.6929, 0.0209, 0.9632], ["O", 0.3699, 0.3781, 0.4027], ["O", 0.3887, 0.5711, 0.6808], ["O", 0.6518, 0.4502, 0.8037], ["O", 0.5171, 0.0733, 0.4332], ["O", 0.5164, 0.5548, 0.428], ["O", 0.6114, 0.5539, 0.8873], ["O", 0.0176, 0.9865, 0.9153], ["O", 0.8744, 0.3767, 0.4019], ["O", 0.199, 0.6616, 0.8225], ["Nb", 0.6582, 0.356, 0.7575], ["O", 0.9795, 0.0341, 0.5872], ["Nb", 0.4462, 0.8027, 0.7742], ["O", 0.8653, 0.8988, 0.6754], ["O", 0.1281, 0.9158, 0.6367], ["O", 0.7605, 0.213, 0.6178], ["Nb", 0.5606, 0.1934, 0.4747], ["O", 0.5567, 0.2511, 0.9587], ["O", 0.8282, 0.2927, 0.7673], ["O", 0.1691, 0.0882, 0.5059], ["Ga", 0.6444, 0.4183, 0.8573], ["O", 0.345, 0.7077, 0.7437], ["O", 0.9081, 0.5504, 0.7972], ["Ga", 0.6024, 0.0411, 0.7808], ["O", 0.1057, 0.4485, 0.8767], ["O", 0.594, 0.6106, 0.507], ["O", 0.7835, 0.4418, 0.4832], ["O", 0.229, 0.7174, 0.4335], ["O", 0.5056, 0.0619, 0.9031], ["O", 0.1238, 0.1182, 0.8009], ["O", 0.5135, 0.4201, 0.7308], ["Nb", 0.8952, 0.0736, 0.8737], ["Nb", 0.4114, 0.4549, 0.6446], ["O", 0.2491, 0.4263, 0.7349], ["Nb", 0.7606, 0.6327, 0.7772], ["O", 0.057, 0.2589, 0.7348], ["O", 0.4335, 0.158, 0.5109], ["O", 0.7152, 0.5321, 0.9619], ["O", 0.2292, 0.0328, 0.9617], ["Ga", 0.6333, 0.1362, 0.931], ["Nb", 0.2063, 0.4736, 0.5595], ["O", 0.1154, 0.3979, 0.6702], ["O", 0.5835, 0.8153, 0.8895], ["O", 0.044, 0.8754, 0.8492], ["Ga", 0.3556, 0.5989, 0.8368], ["O", 0.0425, 0.0039, 0.4313], ["O", 0.8481, 0.7689, 0.758], ["O", 0.0685, 0.4906, 0.589], ["O", 0.5526, 0.2898, 0.8718], ["Nb", 0.3805, 0.5252, 0.7407], ["O", 0.8704, 0.8615, 0.4066], ["Nb", 0.1982, 0.8206, 0.841], ["O", 0.5825, 0.4281, 0.6359], ["Ga", 0.203, 0.5626, 0.9071], ["Ga", 0.0187, 0.4934, 0.6401], ["O", 0.1696, 0.1443, 0.6669], ["Nb", 0.1321, 0.0822, 0.6174], ["Nb", 0.118, 0.6358, 0.4665], ["O", 0.0516, 0.8352, 0.7166], ["O", 0.7706, 0.1494, 0.8986], ["O", 0.2604, 0.2075, 0.898], ["O", 0.5359, 0.7145, 0.9621], ["O", 0.0135, 0.742, 0.481], ["O", 0.8767, 0.3723, 0.9867], ["O", 0.0279, 0.3342, 0.8169], ["O", 0.7345, 0.6735, 0.435], ["O", 0.696, 0.1726, 0.5063], ["O", 0.35, 0.5397, 0.8839], ["Nb", 0.9498, 0.4885, 0.8455], ["O", 0.7131, 0.9802, 0.7452], ["O", 0.5923, 0.7257, 0.7638], ["Nb", 0.726, 0.3443, 0.6519], ["O", 0.217, 0.2166, 0.4293], ["O", 0.9726, 0.2361, 0.4675], ["O", 0.0479, 0.2176, 0.962], ["O", 0.3804, 0.8737, 0.9887], ["O", 0.5963, 0.2065, 0.7758], ["O", 0.3736, 0.8874, 0.4071], ["Nb", 0.4727, 0.9371, 0.8693], ["Nb", 0.1893, 0.2828, 0.7022], ["O", 0.5526, 0.3573, 0.4693], ["O", 0.2012, 0.5297, 0.9582], ["O", 0.0403, 0.5255, 0.4318], ["O", 0.8394, 0.9023, 0.8746], ["O", 0.724, 0.6828, 0.8283], ["O", 0.424, 0.7636, 0.828], ["O", 0.3076, 0.9041, 0.8791], ["O", 0.8684, 0.8842, 0.9918], ["O", 0.2925, 0.2648, 0.8257], ["O", 0.3327, 0.5015, 0.5967], ["O", 0.8962, 0.2631, 0.539], ["O", 0.8163, 0.4084, 0.864], ["Ga", 0.2898, 0.1589, 0.5352], ["O", 0.6139, 0.9445, 0.8261], ["Nb", 0.0199, 0.8187, 0.6668], ["Nb", 0.2855, 0.1016, 0.7905], ["Nb", 0.9764, 0.7847, 0.9025], ["O", 0.0196, 0.6559, 0.6527], ["O", 0.8749, 0.1132, 0.8224], ["O", 0.0364, 0.1847, 0.8797], ["O", 0.2908, 0.1732, 0.7426], ["Ga", 0.8159, 0.2794, 0.4852], ["O", 0.8034, 0.7337, 0.9207], ["Ga", 0.1516, 0.2942, 0.8551], ["O", 0.2574, 0.9173, 0.7978], ["O", 0.4576, 0.9721, 0.7616], ["O", 0.3734, 0.3772, 0.9861]]}, "definitions": "The barrier for holes is the channel's valence edge less the insulator's, and that for electrons is the insulator's conduction edge less the channel's. By our own rule, the glass's valence edge passes over one filled level for every 20 anions, which in oxides usually puts it 0.2 to 0.7 eV under the highest, and with nitrogen can put it further. Its conduction edge passes over up to as many empty levels that are spread over fewer than ten atoms.", "run_times": ["r²SCAN and HSE06 on the channel's crystal in our DFT code (8 atoms): 26 s on 16 vCPUs (Intel Xeon).", "melt, quench and vibrations of the glass with PET-MAD, 6 runs (96 atoms): 2,056 to 3,158 s each on 4 vCPUs (AMD EPYC).", "r²SCAN relaxation of the glass in our DFT code, 6 runs (96 atoms): 209 to 588 s each on 16 vCPUs (AMD EPYC, Intel Xeon).", "levels of the glass in our DFT code, once with HSE06 and twice with dielectric-dependent PBE0, 6 runs (96 atoms): 271 to 577 s each on 16 vCPUs (AMD EPYC, Intel Xeon).", "melt and quench of the insulator on the channel with PET-MAD, 10 runs (219 atoms): 1,063 to 1,536 s each on 16 vCPUs (AMD EPYC).", "r²SCAN relaxation of the stack in our DFT code, 10 runs (219 atoms): 153 to 436 s each on 16 vCPUs (AMD EPYC, Intel Xeon)."]}